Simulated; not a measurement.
{"formula": "Hg2ZnTe3", "space_group": "Cc", "property": "point defect", "of": {"defect": "Te on Zn's site"}, "method": {"name": "DD-RSH-CAM supercell at one k-point, with the atoms held where r²SCAN+rVV10 left them after a search in PBEsol, and corrected for its size", "program": "VASP 6.6.1, with our DFT code for the band gap and the permittivities, and pydefect 0.10.1 for the correction"}, "notes": ["Only the nearest neighbours are listed, so longer bonds may be left out.", "The remaining notes are on the crystal's structure and ground state.", "With spin–orbit coupling a gap in r²SCAN+rVV10 is usually too narrow, so it needn't be nearer the real one than the gap without."], "caution": "Some of these results are doubtful; see the notes after them.", "values": {"host_band_gap_eV": 0.89, "stable_charges": [2, 1, 0], "transition_levels": [{"charges": "+2/+1", "above_valence_band_eV": 0.16, "below_conduction_band_eV": 0.72}, {"charges": "+1/0", "above_valence_band_eV": 0.43, "below_conduction_band_eV": 0.46}]}, "structure": {"cell": {"a": 7.79, "b": 13.539, "c": 7.785, "beta": 109.25}, "sites": [["Hg", "4a", 0, 0.0847, 0], ["Hg", "4a", 0.0037, 0.2551, 0.4996], ["Zn", "4a", 0.0009, 0.42, 0.9984], ["Te", "4a", 0.1163, 0.4261, 0.3588], ["Te", "4a", 0.1212, 0.2603, 0.8824], ["Te", "4a", 0.1428, 0.0846, 0.3833]], "relaxed_in": "r²SCAN+rVV10", "starting_structure": "a calculated one from the Alexandria database"}, "ground_state": {"method": "r²SCAN+rVV10", "program": "our DFT code", "energy_above_hull_meV_per_atom": 5, "magnetic_order": "none"}, "notes_on_the_results": {"notes": ["Those differ slightly, which adds to the error of any difference between the runs, and can by itself fail a check.", "Charges from +4 to −2 were calculated, in a supercell of 48 atoms whose images lie 11.9 Å apart. There, at one mean-value k-point, away from Γ, VASP relaxed 29 defect structures with PBEsol, and then, with r²SCAN+rVV10, the best at each charge that the defect held. A relaxation stops, often at its first step in the second functional, once it is predicted to gain under 4 meV more in the first or 8 meV in the second, and that gain is counted. One that runs out of steps may have up to 50 meV left. The size correction (after Kumagai and Oba) uses a static permittivity of 16.3 to 16.6 by axis, from our DFT code's perturbation theory with r²SCAN. That functional gives this crystal a direct gap of only 0.23 eV, so the permittivity is a rough one, from a coarse k-mesh that avoids the points of high symmetry.", "VASP then ran DD-RSH-CAM on five of the defect's structures and on the perfect cell, with the atoms held. Those are the states that were stable in r²SCAN or might become so, and the hybrid hasn't tested any other charge. The valence-band top is the perfect cell's highest level, moved by r²SCAN's step from its k-point to the true top, and the gap of 0.9 eV is DD-RSH-CAM's by our DFT code. Spin–orbit coupling is left out, and may narrow that gap by up to a few tenths of an eV. DD-RSH-CAM's share of exact exchange falls from 100% at short range to 8% at long range, which is the inverse of the crystal's electronic permittivity, and is half way between at 0.4 Å.", "As the Fermi level rises through the gap, the defect's charge goes from +2 to +1, then 0. (+2/+1) lies 0.16 eV above the valence-band top and 0.72 eV below the conduction-band bottom. (+1/0) lies 0.43 eV above the valence-band top and 0.46 eV below the conduction-band bottom. No negative state was found to be stable in the gap (though the crossing (0/−1) lies only 0.12 eV inside the conduction band).", "Counting from the valence-band top, the study from r²SCAN+rVV10's energies, in HSE06's gap of 0.7 eV, has (+2/+1) at 0.05 eV; (+1/0) at 0.36 eV. That puts (+2/+1) 0.61 eV and (+1/0) 0.30 eV below HSE06's conduction-band bottom.", "At a charge of +2, it has 4 Te at 2.88 to 3.04 Å, where Zn had 4 Te at 2.64 Å. At a charge of +1, with one unpaired electron and 67% of the atoms' spin on two Te, it has 4 Te at 2.88 to 3.39 Å, where Zn had 4 Te at 2.64 Å, and lies 1.0 Å off the site. At a charge of 0, it has 4 Te at 2.89 to 3.48 Å, where Zn had 4 Te at 2.64 Å, and lies 1.0 Å off the site.", "That near the valence-band top, and at so high a charge, (+2/+1) may not lie in the gap at all, given the error of the correction for the cell's size. Not every starting structure settled in the search for a distortion that traps an electron at a charge of +2, so a lower state at a charge of +1 may have been missed.", "The remaining notes are on the crystal's structure and ground state.", "In r²SCAN+rVV10, a gap as narrow as this crystal's is often half the real one, or less."], "on_the_method": {"known_error": "This sort of defect wasn't checked systematically, but donors' levels deeper than 0.1 eV were 0.4 eV from measured ones on average, and anion vacancies' 0.2 eV."}}, "run_times": {"this_property": ["Our DFT code, r²SCAN DFPT permittivity and Born charges with their ground state (12 atoms, 108 k-points, 240-point k-mesh for the density and further k-points of its own for the field's response): 4.3 min on 16 vCPUs (AMD EPYC).", "Our DFT code, RPA@r²SCAN dielectric matrix at one q-point with its ground state (12 atoms, 1 k-point, 1,617 empty bands, 150 eV screening cutoff): 25 s on 16 vCPUs (AMD EPYC).", "Our DFT code, DD-RSH-CAM single point (12 atoms, 36 k-points): 4.1 min on 16 vCPUs (AMD EPYC).", "Our DFT code, DD-RSH-CAM's screened stand-in single point with band energies (12 atoms, 36 k-points, bands at 5 k-points): 5.8 min on 16 vCPUs (AMD EPYC).", "Our DFT code, r²SCAN single point, 2 runs (12 atoms): 32 s (3×3×3 k-mesh) and 72 s (108 k-points) on 4 vCPUs (Intel Xeon).", "Our DFT code, r²SCAN single point with band energies, 4 runs (12 atoms): from 21 s (60 k-points, bands at 4 k-points) to 75 s (4×4×4 k-mesh, bands at 94 k-points) on 4 vCPUs, summing to 2.6 min.", "Our DFT code, HSE06 single point (12 atoms, 36 k-points): 1.7 min on 16 vCPUs (AMD EPYC).", "Our DFT code, HSE06 single point with band energies (12 atoms, 36 k-points, bands at 5 k-points): 4.6 min on 16 vCPUs (Intel Xeon).", "Our DFT code, r²SCAN DFPT permittivity and Born charges with their ground state (12 atoms, 3×3×3 k-mesh): 14 min on 4 vCPUs (AMD EPYC 9R45).", "Our DFT code, r²SCAN DFPT Γ-point phonons with their ground state (12 atoms, 3×3×3 k-mesh): 3.7 min on one H100 GPU.", "pydefect, finite-size charge corrections, 39 runs: 2 to 4 s each on 4 vCPUs, summing to 1.7 min.", "Its runs, timed or not, include those on the perfect crystal, and the semilocal search for the defect's structures."]}}